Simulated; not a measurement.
{"formula": "SnGe2F8", "space_group": "C2/m", "property": "spin–orbit splittings at the band edges", "method": {"name": "r²SCAN with spin–orbit coupling", "program": "dft", "known_error": "In our tests on 11 semiconductors with no atom heavier than tellurium, r²SCAN's split-off energies were typically 5% under the measured ones (in Carrier and Wei, arXiv:cond-mat/0403409), while its gaps are usually too narrow, and its spin splittings have had only one test against measurement (Sakano et al., arXiv:1205.3005)."}, "notes": ["The bands, and so the gap, were made self-consistent with spin–orbit coupling, with no atom moved.", "The crystal has an inversion, which with time reversal keeps every level twofold, so no band's spins are split.", "Coordinates of k are in the reciprocal axes of the conventional cell.", "The remaining notes are on the crystal's structure and ground state.", "The gap of a halide in r²SCAN+rVV10 is typically 25 to 35% too narrow, by our tests."], "structure": {"cell": {"a": 9.178, "b": 7.176, "c": 5.093, "beta": 104.31}, "sites": [["Sn", "2a", 0, 0, 0], ["Ge", "4i", 0.3565, 0, 0.7203], ["F", "4i", 0.1292, 0, 0.738], ["F", "4i", 0.3864, 0, 0.0905], ["F", "8j", 0.1273, 0.1941, 0.218]], "relaxed_in": "r²SCAN+rVV10", "starting_structure": "a calculated one from the Alexandria database"}, "values": {"r²SCAN_gap_without_the_coupling_eV": 3.86, "r²SCAN_gap_with_the_coupling_eV": 3.86, "valence_top_at": "near k = (0.26, 0.51, −0.33)", "conduction_bottom_at": "near k = (0.26, 0.52, 0.03)", "valence_spin_splitting_meV": 0, "valence_spin_splitting_coefficient_α_eV_Å": 0, "conduction_spin_splitting_meV": 0, "conduction_spin_splitting_coefficient_α_eV_Å": 0}, "ground_state": {"method": "r²SCAN+rVV10", "program": "dft", "energy_above_hull_meV_per_atom": 88, "magnetic_order": "none"}, "notes_on_the_results": {"notes": ["Without the coupling, neither edge is a threefold level that lies clear of the other bands, so no split-off energy is given."]}, "run_times": {"this_property": ["r²SCAN single point, 2 runs (11 atoms): 11 s (60 k-points) and 15 s (256 k-points) on 4 vCPUs (AMD EPYC).", "r²SCAN single point with band energies (11 atoms, 60 k-points, bands at 118 k-points): 9 s on 16 vCPUs (AMD EPYC).", "r²SCAN single point with band energies, 2 runs (11 atoms, 60 k-points): 8 s (bands at 15 k-points) and 13 s (bands at 38 k-points) on 4 vCPUs (AMD EPYC).", "r²SCAN+SOC single point with band energies (11 atoms, 60 k-points, with a search for the band edges over many further k-points): 13 s on 16 vCPUs (AMD EPYC).", "Together these used 9.0 vCPU-minutes."]}}